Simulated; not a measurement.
{"formula": "Ba2CoTeO6", "space_group": "Fm-3m", "property": "band gap and magnetic moments under pressure", "method": {"name": "r²SCAN+U (U = 2.3 eV on Co), from cells of slightly less and more volume with the shape and atoms relaxed, at 0 K", "program": "dft", "known_error": "In our tests of r²SCAN on nine mostly stiff crystals without moments, the gap's dE/d ln V was on average 1.0 eV from the measured one and its dE/dP 7 meV per GPa, though a soft crystal's error per GPa can be many times that, and those tests say nothing of a magnet's slopes."}, "notes": ["The slopes leave out spin–orbit coupling, which can change them.", "The remaining notes are on the crystal's structure and ground state.", "In our tests on oxides, the gap in r²SCAN with a U missed measured ones by 0.5 eV on average, and was about as often too wide as too narrow.", "r²SCAN+U can choose the wrong magnetic order, or give one to a crystal that really has none."], "values": {"gap_slope_with_pressure_meV_per_GPa": 21.7, "gap_slope_with_log_volume_eV": -2.87, "least_direct_gap_slope_with_log_volume_eV": -3.0, "log_moment_slope_with_log_volume": 0.04, "hydrostatic_bulk_modulus_GPa": 132}, "structure": {"cell": {"a": 8.155}, "sites": [["Ba", "8c", 0.25, 0.25, 0.25], ["Co", "4a", 0, 0, 0], ["Te", "4b", 0.5, 0.5, 0.5], ["O", "24e", 0.2622, 0, 0]], "relaxed_in": "r²SCAN+U (U = 2.3 eV on Co)", "starting_structure": "a calculated one from the Alexandria database"}, "ground_state": {"method": "r²SCAN+U", "program": "dft", "energy_above_hull_meV_per_atom": 0, "band_gap_eV": 2.09, "band_gap_with_spin_orbit_eV": 2.1, "magnetic_order": "antiferromagnetic"}, "notes_on_the_results": {"notes": ["With 2% less and more volume (steps of 0.02 in ln V), and the shape and atoms relaxed, in the same magnetic order, the pressure changes by +2.77 and −2.52 GPa, which is a bulk modulus of 132 GPa.", "The r²SCAN+U gap changes by +58 meV when squeezed and by −57 meV when stretched, so dE/d ln V is −2.87 eV and dE/dP is 21.7 meV per GPa.", "The least direct gap changes by +60 meV when squeezed and by −60 meV when stretched, so its dE/d ln V is −3.00 eV and its dE/dP is 22.7 meV per GPa.", "The integral of the spin density's size, which is 0.30 μB per atom, changes by −0.08% when squeezed and by +0.07% when stretched, so d ln m/d ln V is 0.04."]}, "run_times": {"this_property": ["r²SCAN+U relaxation in a fixed cell, 7 runs (20 atoms, 150 k-points, spin-polarised): from 25 s (1 step) to 49 s (4 steps) on 16 vCPUs (AMD EPYC), summing to 4.2 min.", "r²SCAN+U single point with band energies, 3 runs (20 atoms, 150 k-points, bands at 59 k-points, spin-polarised): 29 to 31 s each on 16 vCPUs (AMD EPYC), summing to 91 s.", "Together these used 92 vCPU-minutes."]}}